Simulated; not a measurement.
{"subject": "InGaZnO₄ with F on 2.78% of the O sites (1.4×10²¹ cm⁻³)", "series": ["Dopants on 2.78% of the O sites of InGaZnO₄ (1.4×10²¹ cm⁻³)", "F on O in InGaZnO₄"], "host": {"name": "InGaZnO₄", "space_group": "R3m", "conventional_vectors_ang": {"a": [-1.655, 2.867, 0.0], "b": [3.311, 0.0, 0.0], "c": [0.0, 0.0, -25.765]}, "about": "Its lattice was relaxed beforehand in our DFT code, with r²SCAN. It's a crystal with its Ga and Zn in separate layers. Real IGZO has those mixed, and in transistors is mostly amorphous.", "conduction_edge_at": "Γ", "valence_edge_at": "0.33 of the way from Γ to Z"}, "cell": {"about": "One neutral dopant in a periodic cell with the undoped lattice, so the dopants form an ordered array, all of them substitutional, with no pairs, clusters or compensating defects. It doesn't show whether so much can be dissolved, or how much of it would be active in a real sample. In particular, one neutral dopant can't form a negative DX centre by taking another's electron.", "formula": "Zn9In9Ga9O35F", "nearest_dopants_apart_ang": 9.9, "vectors_ang": [[-4.966, 8.601, 0.0], [9.932, 0.0, 0.0], [4.966, -0.956, -8.588]]}, "structure": {"method": "r²SCAN in VASP 6.6.1 (our patched build), on a k-mesh of 3×3×3, through Γ, with our own optimiser. PBEsol first relaxed 14 starts with no symmetry in a cell of 63 atoms: the dopant on each of the 4 distinct sites, and on the best one or two, with its neighbours moved out or in, with a bond broken in either of two ways, and shaken. r²SCAN then relaxed the lowest few there, each with the symmetry that it nearly had, and the best once more with no symmetry and a bond stretched. A form with less symmetry is taken only if it's lower by about 0.03 eV. In r²SCAN, a dopant whose valence differs from the replaced atom's began with a moment, and unless one is given lost it, or was lower without it. A hybrid's own relaxation, which wasn't run, might trap a carrier that this leaves free.", "site": "O 3a, beside 1 Ga and 3 Zn", "point_group": "m", "dopant's_move_ang": 0.21, "bonds_ang": ["Zn 2.104", "Zn 2.104", "Zn 2.107", "Ga 2.389"], "the_replaced_atom's_bonds_ang": ["Ga 1.971", "Zn 1.993", "Zn 1.993", "Zn 1.993"], "atoms_near_the_dopant_ang": ["F 0.000 0.000 0.000", "Zn -1.784 1.051 -0.373", "Zn 1.784 1.051 -0.373", "Zn 0.000 -2.067 -0.409", "Ga 0.000 0.010 2.389", "O 0.000 -1.826 2.053", "O -1.590 0.931 2.049", "O 1.590 0.931 2.049", "O -1.638 0.979 -2.304", "O 1.638 0.979 -2.304", "O 0.000 -1.899 -2.342", "O 1.661 -2.871 0.210", "O -1.661 -2.871 0.210", "O 3.318 -0.001 0.211", "O -3.318 -0.001 0.211", "O -1.659 2.902 0.215", "O 1.660 2.902 0.215", "In 0.000 0.012 -3.387", "Zn -3.314 -1.914 -0.337", "Zn 3.314 -1.914 -0.337", "Zn 0.000 3.836 -0.357", "Ga 1.650 -2.849 2.183", "Ga -1.650 -2.849 2.183", "Ga 3.302 0.007 2.186", "Ga -3.302 0.007 2.186", "Ga -1.650 2.875 2.188", "Ga 1.650 2.875 2.188"], "other_forms": [{"energy_over_it_eV": 0.15, "site": "O 3a, beside 1 Ga and 3 In", "point_group": "m", "dopant's_move_ang": 0.01, "bonds_ang": ["Ga 2.171", "In 2.292", "In 2.292", "In 2.307"]}, {"energy_over_it_eV": 0.15, "site": "O 3a, beside 1 Zn and 3 In", "point_group": "m", "dopant's_move_ang": 0.08, "bonds_ang": ["Zn 2.102", "In 2.336", "In 2.336", "In 2.336"]}], "notes": ["This cell's shape keeps only a mirror of the crystal's symmetry.", "Another site or form lies close, and the other methods might prefer it."]}, "lattice_strain": {"method": "r²SCAN in VASP 6.6.1 (our patched build): the doped cell's stress, less the undoped cell's and corrected for the plane waves' cutoff and the forces left on its atoms, over the host's stiffness. This is the strain that would free the cell, to first order, averaged over the dopant's orientations. It includes the free carriers' own effect. The bands below are at the undoped lattice, and the gap's further change is the undoped host's under this strain, in r²SCAN.", "known_error": "Against measured lattices, for 17 dopants in Si, Ge, diamond, GaAs, GaSb and two oxides, the median error in the strain over the dopants' density was 0.25 Å³, or 9%, with every sign right, which passed our check. In those oxides, Nb's in SrTiO₃ was 1% too large, and Sn's in In₂O₃ 37% too small. It has no layered host.", "mean_linear_strain_percent": 0.306, "by_axis_percent": {"across c": 0.181, "along c": 0.554}, "linear_strain_over_the_dopants'_density_ang3": 2.24, "gap's_further_change_eV": -0.042}, "bands": {"method": "Each method is a self-consistent run in VASP 6.6.1 (our patched build) on the structure above, with a Gaussian smearing of 0.08 eV and no spin–orbit coupling. Our own script unfolds its orbitals by projecting them on the host's Bloch states. A doped cell's band edge is where most of the weight of the host's edge state has gone, so the dopant's own states may lie in the gap beyond it. Where the dopant splits degenerate states, an edge or valley is the mean of those that fold onto one k-point of the cell. Changes are from the same cell with no dopant, and an edge's own shift is against the mean potential at the cores of the host's atoms beyond the dopant's neighbours. A share on an atom is that of the weight within all the atoms' spheres. Carriers count as free where over half of their orbital (or 35%, if that gives a whole number of them) lies on the host's few states nearest the edge, or nearly all on its nearest dozen, and the edge itself holds some. Two filled orbitals that share one such state evenly count as one. The plane waves reach 430 eV, with the PAW files F, Ga_d_GW, In_d_GW, O_GW and Zn_GW. The undoped host's Fermi surface for that many carriers comes from fine k-meshes of its primitive cell, in the same method, at 0 K, and gives the rigid bands' values. The unfolded band's shift and slope at one pair of k-points then give the values with the dopant, and those with the same carriers in a uniform background in its place. Those points lie away from the array's Bragg planes, on HSE06's surface for the nearest of 0.5, 1, 2 or 3 carriers in the cell. An ordered array also slows an orbital just by mixing in the host's states that it folds nearby, as a random alloy wouldn't. So the slope is divided by that which the same mixture of up to 14 of the nearest would have in the rigid bands. The Fermi level and the edges keep the array's repulsion between those states, except among nearly level ones, whose mean is taken. The optical mass is ne²/ε₀ωp², with ωp unscreened, so a measured plasma edge lies lower by about √ε∞. It has no enhancement by phonons. None of these functionals has the carriers' dynamical screening, which narrows a real doped crystal's gap, and only the hybrid has part of their exchange. The absorption edge is the lowest vertical transition that the carriers don't block, whether or not it's allowed, with no excitons or band tails. The band that holds no carriers is taken to shift as its edge does. The array folds host states near the conduction edge onto each other, and the dopant's self-consistent potential mixes them. The scattering potential is the root-mean-square matrix element between those that first become nearly level, about 1.51 eV from the edge and 0.73 Å⁻¹ apart, times the cell's volume. Where a second band is nearly level at the same wavevector, the mean includes the element with it too, which may be zero by symmetry. In the Born approximation the rate of scattering between them goes as its square. It isn't a mobility, and says nothing of scattering between other states. It's left out where the dopant mixes them strongly with further levels.", "known_error": "The masses missed our check against measured plasma energies: for 10 pairs of host and dopant, HSE06's median error was 32%, and the meta-GGAs' 19 to 34%. In HSE06, Mo in In₂O₃ got no mass, and counts as a miss. P in Ge was within 1%, Sn in In₂O₃ about 10% too light, C in GaAs 45% too heavy, and Nb in SrTiO₃ 65% too light. Two labs' masses for Al in ZnO themselves differ by a factor of 1.8. The rise of the absorption edge, or of the Fermi level over the valence edge, missed our check: for 10 donors in oxides and GaN, HSE06's was always above the measured one, by a median of 0.24 eV, or 82%, and the meta-GGAs' by 0.23 to 0.29 eV. It had the right order in 39 of the 41 pairs of one lab's samples that differ by over 0.05 eV. The gap's narrowing by carriers missed our check: for Si in β-Ga₂O₃ and Zn in GaAs, HSE06 gave only about 12% of that inferred from measurements, and the meta-GGAs about 5%. In our tests on F in ZnO and Al in Si, a cutoff of 620 eV with finer grids moved the meta-GGAs' change of gap, Fermi level and mass by at most 1%. For Al in 54 atoms of Si, a finer k-mesh moved HSE06's by 3%, 1% and under 1%. The array's shape matters. For 147 dopants in two shapes of cell, scaled to one concentration, r²SCAN's change of gap differed by a median of 0.012 eV (28% of it), and for one in ten by over 0.04 eV, or more than its own size. Between two shapes of cell, for 120 donors and acceptors in r²SCAN, the dopant's effect on the Fermi level differed by a median of 0.006 eV (2% of its depth), and for one in ten by over 0.04 eV (9%). Its effect on the mass differed by under 4% of the mass for nine in ten.", "HSE06, a screened hybrid": {"k_mesh": "2×2×2, shifted off Γ", "spin": "It was run without spin.", "outcome": "Each dopant gives 1 free electron to the host's conduction band, or 1.4×10²¹ cm⁻³.", "undoped_gap_eV": 2.995, "gap_change_eV": -0.101, "conduction_edge": {"shift_eV": -0.214, "weight_kept_percent": 99, "on_the_dopant_percent": 0.4}, "valence_edge": {"shift_eV": -0.113, "weight_kept_percent": 82, "on_the_dopant_percent": 0.2}, "free_electrons": {"with_the_dopant": {"fermi_level_above_the_conduction_edge_eV": 1.362, "fermi_level_above_the_valence_edge_eV": 4.256, "absorption_edge's_rise_eV": 1.27, "optical_mass_in_electron_masses": 0.442, "unscreened_plasma_energy_eV": 2.06}, "undoped_in_a_uniform_background": {"gap_change_eV": -0.13, "fermi_level_above_the_conduction_edge_eV": 1.374, "absorption_edge's_rise_eV": 1.253, "optical_mass_in_electron_masses": 0.441, "unscreened_plasma_energy_eV": 2.06}, "undoped_with_rigid_bands": {"fermi_level_above_the_conduction_edge_eV": 1.329, "absorption_edge's_rise_eV": 1.338, "optical_mass_in_electron_masses": 0.453, "optical_mass_by_axis": {"across c": 0.424, "along c": 0.526}, "unscreened_plasma_energy_eV": 2.04, "states_at_the_fermi_level_per_eV_cm3": 2e+21}}, "band_at_the_fermi_surface": {"slope_over_the_undoped_band's": 1.02, "with_only_the_seven_nearest_put_down_to_the_array": 1.02, "with_the_array's_own_slowing": 1.02, "weight_kept_percent": 99, "on_the_dopant_percent": 0.6, "mostly_in_its_shell": "p", "on_the_replaced_atom_when_undoped_percent": 1.2}, "scattering_potential_for_electrons_eV_ang3": 14.0}, "r²SCAN, a meta-GGA": {"k_mesh": "5×5×5, through Γ", "spin": "It was run without spin.", "outcome": "Each dopant gives 1 free electron to the host's conduction band, or 1.4×10²¹ cm⁻³.", "undoped_gap_eV": 1.749, "gap_change_eV": 0.026, "conduction_edge": {"shift_eV": -0.083, "weight_kept_percent": 99, "on_the_dopant_percent": 0.4}, "valence_edge": {"shift_eV": -0.109, "weight_kept_percent": 85, "on_the_dopant_percent": 0.4}, "free_electrons": {"with_the_dopant": {"fermi_level_above_the_conduction_edge_eV": 1.331, "fermi_level_above_the_valence_edge_eV": 3.106, "absorption_edge's_rise_eV": 1.366, "optical_mass_in_electron_masses": 0.465, "unscreened_plasma_energy_eV": 2.01}, "undoped_in_a_uniform_background": {"gap_change_eV": -0.002, "fermi_level_above_the_conduction_edge_eV": 1.344, "absorption_edge's_rise_eV": 1.351, "optical_mass_in_electron_masses": 0.463, "unscreened_plasma_energy_eV": 2.01}, "undoped_with_rigid_bands": {"fermi_level_above_the_conduction_edge_eV": 1.338, "absorption_edge's_rise_eV": 1.346, "optical_mass_in_electron_masses": 0.464, "optical_mass_by_axis": {"across c": 0.444, "along c": 0.512}, "unscreened_plasma_energy_eV": 2.01, "states_at_the_fermi_level_per_eV_cm3": 2.1e+21}}, "band_at_the_fermi_surface": {"slope_over_the_undoped_band's": 1.0, "with_only_the_seven_nearest_put_down_to_the_array": 1.0, "with_the_array's_own_slowing": 1.0, "weight_kept_percent": 98, "on_the_dopant_percent": 0.6, "mostly_in_its_shell": "p", "on_the_replaced_atom_when_undoped_percent": 1.2}, "scattering_potential_for_electrons_eV_ang3": 12.0}, "TASK, a meta-GGA made for band gaps": {"k_mesh": "5×5×5, through Γ", "spin": "It was run without spin.", "outcome": "Each dopant gives 1 free electron to the host's conduction band, or 1.4×10²¹ cm⁻³.", "undoped_gap_eV": 2.672, "gap_change_eV": -0.002, "conduction_edge": {"shift_eV": -0.118, "weight_kept_percent": 99, "on_the_dopant_percent": 0.4}, "valence_edge": {"shift_eV": -0.116, "weight_kept_percent": 86, "on_the_dopant_percent": 0.3}, "free_electrons": {"with_the_dopant": {"fermi_level_above_the_conduction_edge_eV": 1.248, "fermi_level_above_the_valence_edge_eV": 3.918, "absorption_edge's_rise_eV": 1.257, "optical_mass_in_electron_masses": 0.473, "unscreened_plasma_energy_eV": 1.99}, "undoped_in_a_uniform_background": {"gap_change_eV": -0.034, "fermi_level_above_the_conduction_edge_eV": 1.262, "absorption_edge's_rise_eV": 1.239, "optical_mass_in_electron_masses": 0.47, "unscreened_plasma_energy_eV": 2.0}, "undoped_with_rigid_bands": {"fermi_level_above_the_conduction_edge_eV": 1.249, "absorption_edge's_rise_eV": 1.26, "optical_mass_in_electron_masses": 0.474, "optical_mass_by_axis": {"across c": 0.443, "along c": 0.549}, "unscreened_plasma_energy_eV": 1.99, "states_at_the_fermi_level_per_eV_cm3": 2.1e+21}}, "band_at_the_fermi_surface": {"slope_over_the_undoped_band's": 1.0, "with_only_the_seven_nearest_put_down_to_the_array": 1.0, "with_the_array's_own_slowing": 1.0, "weight_kept_percent": 98, "on_the_dopant_percent": 0.5, "mostly_in_its_shell": "p", "on_the_replaced_atom_when_undoped_percent": 1.1}, "scattering_potential_for_electrons_eV_ang3": 12.0}, "LAK, a meta-GGA made for gaps and bonding": {"k_mesh": "5×5×5, through Γ", "spin": "It was run without spin.", "outcome": "Each dopant gives 1 free electron to the host's conduction band, or 1.4×10²¹ cm⁻³.", "undoped_gap_eV": 1.981, "gap_change_eV": 0.035, "conduction_edge": {"shift_eV": -0.075, "weight_kept_percent": 99, "on_the_dopant_percent": 0.4}, "valence_edge": {"shift_eV": -0.11, "weight_kept_percent": 86, "on_the_dopant_percent": 0.4}, "free_electrons": {"with_the_dopant": {"fermi_level_above_the_conduction_edge_eV": 1.301, "fermi_level_above_the_valence_edge_eV": 3.317, "absorption_edge's_rise_eV": 1.344, "optical_mass_in_electron_masses": 0.464, "unscreened_plasma_energy_eV": 2.01}, "undoped_in_a_uniform_background": {"gap_change_eV": 0.017, "fermi_level_above_the_conduction_edge_eV": 1.312, "absorption_edge's_rise_eV": 1.337, "optical_mass_in_electron_masses": 0.463, "unscreened_plasma_energy_eV": 2.02}, "undoped_with_rigid_bands": {"fermi_level_above_the_conduction_edge_eV": 1.309, "absorption_edge's_rise_eV": 1.317, "optical_mass_in_electron_masses": 0.464, "optical_mass_by_axis": {"across c": 0.443, "along c": 0.511}, "unscreened_plasma_energy_eV": 2.01, "states_at_the_fermi_level_per_eV_cm3": 2.1e+21}}, "band_at_the_fermi_surface": {"slope_over_the_undoped_band's": 1.0, "with_only_the_seven_nearest_put_down_to_the_array": 1.0, "with_the_array's_own_slowing": 1.0, "weight_kept_percent": 98, "on_the_dopant_percent": 0.6, "mostly_in_its_shell": "p", "on_the_replaced_atom_when_undoped_percent": 1.2}, "scattering_potential_for_electrons_eV_ang3": 15.0}, "agreement": "The methods agree on the number of free carriers. At the undoped lattice the gap narrows in HSE06, and widens in r²SCAN and LAK, and changes by no more than 0.01 eV in TASK. Against the rigid bands', the optical mass changes by no more than 8% in HSE06, r²SCAN, TASK and LAK."}, "run_times": ["PBEsol relaxation of a doped cell in VASP, 14 runs (63 atoms): 323 to 832 s each on 8 vCPUs (AMD EPYC).", "r²SCAN relaxation of a doped cell in VASP, 7 runs (63 atoms): 1,316 to 4,741 s each on 32 vCPUs (AMD EPYC).", "r²SCAN bands of the doped cell in VASP (63 atoms): 2,836 s on 32 vCPUs (AMD EPYC).", "r²SCAN stress of the doped cell in VASP (63 atoms): 3,433 s on 32 vCPUs (AMD EPYC).", "r²SCAN stress of the undoped cell in VASP (63 atoms): 3,792 s on 32 vCPUs (AMD EPYC).", "r²SCAN bands of the undoped cell in VASP (63 atoms): 2,263 s on 32 vCPUs (AMD EPYC).", "r²SCAN bands of the undoped cell with carriers in a uniform background in VASP (63 atoms): 2,370 s on 32 vCPUs (AMD EPYC).", "TASK bands of the doped cell in VASP (63 atoms): 3,408 s on 32 vCPUs (AMD EPYC).", "TASK bands of the undoped cell in VASP (63 atoms): 4,301 s on 32 vCPUs (AMD EPYC).", "TASK bands of the undoped cell with carriers in a uniform background in VASP (63 atoms): 6,111 s on 32 vCPUs (AMD EPYC).", "LAK bands of the doped cell in VASP (63 atoms): 2,399 s on 32 vCPUs (AMD EPYC).", "LAK bands of the undoped cell in VASP (63 atoms): 1,437 s on 32 vCPUs (Intel Xeon).", "LAK bands of the undoped cell with carriers in a uniform background in VASP (63 atoms): 2,678 s on 32 vCPUs (AMD EPYC).", "HSE06 bands of the doped cell in VASP (63 atoms): 7,249 s on 32 vCPUs (AMD EPYC).", "HSE06 bands of the undoped cell in VASP (63 atoms): 5,249 s on 32 vCPUs (AMD EPYC).", "HSE06 bands of the undoped cell with carriers in a uniform background in VASP (63 atoms): 11,354 s on 32 vCPUs (Intel Xeon)."]}